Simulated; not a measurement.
{"formula": "V3Mn2Ru", "space_group": "P4/mmm", "property": "orbital make-up of the electronic states", "method": {"name": "r²SCAN, with Löwdin's projections of the states", "program": "our DFT code", "known_error": "In our tests on 61 crystals, our DFT code and VASP agreed within 0.05 eV on a centre and 1 point on a share nine times in ten, but another choice of orbitals often changes a share by 10 to 60% of itself, and typically moves a centre by 0.1 eV, or by 0.3 for an early metal's d and 0.7 for a metal's p."}, "notes": ["Our DFT code projects the states on free atoms' orbitals, made orthogonal by Löwdin's method, and our own script averages over energy, so counts and shares are approximate.", "A shell's centre is the mean energy of the middle 80% of its filled states, over all its element's atoms, and its marks are the means around their 10% and 90% points. Its count includes its share of the bonds, so a formally empty shell has one too.", "Energies are from the Fermi level, and states are counted down to −12 eV, or −17 for V 3d. A shell may have gaps between its marks, so its centre is a mean and needn't be a level. Weight in a distant band can pull a mark far out, and the centre too.", "Densities of states are of both spins, and are converged to about 5%, except beside narrow peaks and in dips. Those at the Fermi level are averaged over about 0.1 eV, so beside a steep edge they take in its tail.", "The rest of the states lies in shells that aren't named, such as most elements' outer s, or in no orbital, as between the atoms. Most metals' empty p shells aren't projected on, so their neighbours' counts and shares take in part of that weight.", "The remaining notes are on the crystal's structure and ground state.", "r²SCAN can give a metal moments that are too large, or that the real one lacks, and can choose the wrong order.", "r²SCAN's large moments on V made several metals' volumes over 5% too large in our tests."], "structure": {"cell": {"a": 2.988, "c": 8.986}, "sites": [["V", "1a", 0, 0, 0], ["V", "2g", 0, 0, 0.3306], ["Mn", "2h", 0.5, 0.5, 0.1642], ["Ru", "1d", 0.5, 0.5, 0.5]], "relaxed_in": "r²SCAN", "starting_structure": "a calculated one from the Open Quantum Materials Database"}, "values": {"filled_shells": {"V 3d": {"electrons_per_atom": 3.9, "centre_eV": -2.26, "lower_mark_eV": -4.3, "upper_mark_eV": -0.6}, "Mn 3d": {"electrons_per_atom": 5.8, "centre_eV": -2.69, "lower_mark_eV": -4.0, "upper_mark_eV": -1.2}, "Ru 4d": {"electrons_per_atom": 7.3, "centre_eV": -3.43, "lower_mark_eV": -4.9, "upper_mark_eV": -1.7}}, "states_at_the_fermi_level_per_eV_per_atom": 0.63, "mean_states_per_eV_per_atom_in_ranges_from_the_fermi_level": {"−1.5 to 0 eV": 0.76, "−0.3 to 0 eV": 0.62, "0 to 0.3 eV": 0.74, "0 to 1.5 eV": 1.15}, "shares_at_the_fermi_level_percent": {"V 3d": 53, "Mn 3d": 17, "Ru 4d": 15, "the rest": 15}, "states_at_the_fermi_level_per_eV_per_atom_of_its_element": {"V 3d": 0.66, "Mn 3d": 0.33, "Ru 4d": 0.58}}, "ground_state": {"method": "r²SCAN", "program": "our DFT code", "energy_above_hull_meV_per_atom": 17, "magnetic_order": "ferrimagnetic"}, "notes_on_the_results": {"notes": ["Within 1.5 eV of the Fermi level the density of states, per eV and atom and averaged over about 0.1 eV, is highest (1.80) at the upper end of that range. Within 1.5 eV of the Fermi level it is lowest (0.41) at −0.55 eV."]}, "run_times": {"this_property": ["Our DFT code, r²SCAN single point with density of states (6 atoms, 576 k-points, 3,872-point k-mesh for the density of states, spin-polarised): 30 s on 16 vCPUs (AMD EPYC)."]}}